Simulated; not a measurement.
{"formula": "Ti2Si", "space_group": "I4/mcm", "property": "surface energy and work function", "of": {"face": "(1 0 0)", "termination": "half a plane of Si, with Ti at 0.94 Å beneath it as cut"}, "method": {"name": "r²SCAN on a slab", "program": "dft", "known_error": "In our r²SCAN tests, work functions were 0.2 eV too low on average and up to 0.7 (37 faces of 16 crystals), and five elements' mean surface energies within 21% of measurement; compounds' are untested."}, "notes": ["The surface stress is rough: in our test on one face of a metal, it went from 0.8 to 1.9 N/m with the mesh and the thickness.", "The cut leaves half of one plane on each side, and a face that ends in a whole plane can have very different values.", "The cut breaks 33.1 Ti–Ti (2.67 to 3.29 Å) and 26.5 Ti–Si (2.63 Å) bonds per nm², for the two new faces together.", "The slab is bare and stoichiometric. A learned potential (PET-OMat) chose its cut and starting positions, from which r²SCAN relaxed it. A reconstruction may have been missed, and no other thickness was tried."], "values": {"surface_energy_J_per_m2": 2.83, "work_function_eV": 4.09, "tensile_surface_stress_averaged_over_directions_N_per_m": 2.1, "outer_atoms_move_out_from_slab_middle_A": {"Si": -0.07}}, "structure": {"cell": {"a": 6.134, "c": 4.919}, "sites": [["Ti", "8h", 0.1537, 0.6537, 0], ["Si", "4a", 0, 0, 0.25]], "relaxed_in": "r²SCAN", "starting_structure": "a calculated one, made by putting other elements into a structure from the Materials Project or the Crystallography Open Database and relaxing it with the learned potential PET-OMat", "slab": {"atoms": 60, "thickness_A": 15.3, "surface_cell": {"a": 4.92, "b": 12.27, "gamma": 90.0}}}, "ground_state": {"method": "r²SCAN", "program": "dft", "energy_above_hull_meV_per_atom": 0, "magnetic_order": "none"}, "notes_on_the_results": {"notes": ["Another cut of this face gives 2.86 J/m²."]}, "run_times": {"this_property": ["The learned potential PET-OMat, first guess at the structure, which DFT may not use (6 atoms): 7 s on 4 vCPUs (Intel Xeon).", "The learned potential PET-OMat, screening and relaxations of candidate slabs, 3 runs (at most 112 atoms): from 38 s (1 face) to 2.3 min (14 faces) on 16 vCPUs (AMD EPYC), summing to 3.7 min.", "r²SCAN relaxation in a fixed cell (24 atoms, 64 k-points, cell with vacuum, 5 steps): 4 s on one H100 GPU.", "r²SCAN relaxation in a fixed cell (24 atoms, 64 k-points, cell with vacuum, 5 steps): 2.5 min on 4 vCPUs (AMD EPYC 7R43).", "r²SCAN single point, 4 runs: from 21 s (6 atoms, 1,815 k-points) to 4.7 min (24 atoms, 121 k-points, cell with vacuum) on 4 vCPUs, summing to 8.3 min.", "r²SCAN relaxation in a fixed cell, 2 runs (cell with vacuum): 26 s (30 atoms, 48 k-points, 4 steps) and 74 s (60 atoms, 24 k-points, 5 steps) on 16 vCPUs (AMD EPYC).", "r²SCAN single point, 3 runs: from 17 s (12 atoms, 1,210 k-points) to 72 s (60 atoms, 55 k-points, cell with vacuum) on 16 vCPUs (AMD EPYC), summing to 1.9 min.", "r²SCAN single point (6 atoms, 2,178 k-points): 29 s on 4 vCPUs (AMD EPYC).", "Together these used 2.7 vCPU-hours and 4 s of an H100.", "These runs were for 4 cuts of its faces together."]}}